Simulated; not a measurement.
{"step": "Zr(cyclo[CCHCHCHCH])(N(CH3)2)3* → Zr(N(CH3)2)3* + cyclo[CCHCHCHCH]*", "face": "D0₂₃-ZrAl₃(110)", "about": "Part of a network of reactions for the thermal atomic layer deposition of ZrAl3 on itself. The slab was cut from the crystal at rev-vdW-DF2's lattice (a = 4.007, c = 17.296 Å), and is 8.6 Å thick, with its lowest 57% of atoms held and Al outermost. In rev-vdW-DF2 it had the lowest surface energy of 26 endings of 5 low-index faces that aren't polar, each in its smallest cell, at chemical potentials midway between those of the film's equilibria with its two neighbouring solids. In rev-vdW-DF2's tests of this slab with Cl, CO and an adatom, a finer k-mesh than the energies' moved an energy of adsorption by up to 0.03 eV (1.9%), a wider cell (where the site was the same) by 0.01 eV (0.7%), and more held layers by 0.05 eV (3.6%), where the percentages are of those energies' mean size. The film is taken to be this form of the crystal, though it may grow in another, or be amorphous.", "method": "Plane-wave PAW DFT in our DFT code. rev-vdW-DF2 made the structures and vibrations, from starts that learned potentials proposed, and r²SCAN+rVV10, optB88-vdW and RPBE are single points on those structures. optB88-vdW is close kin to rev-vdW-DF2, so their agreement shows little, and RPBE has no dispersion, so it binds large fragments too weakly. A star marks what is adsorbed. Each fragment is alone in its cell on a clean face, where a film that grows is crowded and rough. Energies are electronic, with no zero-point energy unless they say so. The slab is Al110Zr30, with its lowest 80 atoms held, in a cell of 2.45 nm² by 27.5 Å, with a dipole correction. Its k-mesh is 2×2 shifted for structures and 2×2 shifted for energies, which are extrapolated from a Gaussian smearing of 0.2 eV. Each energy had a search for lower electronic states. rev-vdW-DF2's also tested for a magnet, and the other methods have spin only where it found one. Wavenumbers are with the slab held still, so by the reduced mass the stretch of a bond to one of its atoms is too low, by up to about half where that atom is much the lighter. Reactants and products are each at their lowest found, and apart, from runs that aren't among those timed here. Atoms count as bonded within 1.22 times the sum of their covalent radii plus 0.1 Å, and hollows of different stacking aren't told apart.", "search": "The learned potential PET-MAD began 32 scans, and refined the lowest, which it also tried at 24 other places. Another learned potential climbed from 32 copies of the lowest tops. DFT tried 3 of the lowest paths, and a lower one may exist. Moves between sites and conformers are taken to be faster than the step. One calculator jumped between all these structures, which is the likely cause of any warning on its trajectory's energy.", "known_errors": ["Against 15 barriers of small molecules on Ru, Rh, Ir and NiAl, derived from measurements (three are those of functionals that match molecular beams, one of them RPBE), the mean absolute error was 0.41 eV (46% of the mean size) in rev-vdW-DF2, 0.50 (55%) in r²SCAN+rVV10, 0.35 (39%) in optB88-vdW and 0.16 (18%) in RPBE. On average rev-vdW-DF2 put the 7 from the gas 0.56 eV (77%) too low, the 5 splittings on the surface 0.29 eV (31%) too low and the 3 recombinations 0.28 eV (22%) too high. In rev-vdW-DF2, 29 differences between them of over 0.2 eV (0.87 on average) were 58% off, and 86% had the right sign. So rev-vdW-DF2 missed our pass mark (0.2 eV and 25%, with differences under 50% off and 85% right in sign). RPBE met it. Trends between faces are barely tested. No measured case had a halogen, a precursor or a large ligand, or was on Mo or a silicide.", "In all 26 whole reactions that were checked against tabulated enthalpies (of metal halides, carbonyls and RuO₄), all four methods put the way from the gaseous precursor to the film too far uphill, by a mean 1.6 to 1.9 eV a molecule (47% to 57% of the mean size). Their spread doesn't show this error, and how it's shared among the steps is unknown.", "A random 162 steps were searched again on PET-MAD alone, about three times as hard and from another seed. In rev-vdW-DF2 its top was over 0.1 eV lower (about 14% of a typical barrier) in 24, and that much higher in 11. Only 10 of the lower ones were converged saddles that lead to the products, and those were at most 0.5 eV lower.", "As a test of the program alone, VASP made r²SCAN+rVV10 single points on the same structures for 1099 steps of smaller fragments without spin. Its barriers differed from our DFT code's by a mean 0.004 eV (0.6% of their mean size), and by at most 0.03."], "outcome": "The top is a saddle that was converged on DFT's forces, with a negative curvature along its mode. DFT relaxations from its two sides gave the structures before and after it. Those could stop at 0.05 eV/Å, so either may be a shelf and no true minimum.", "top_above_the_reactants_eV": {"rev-vdW-DF2": 0.7, "r²SCAN+rVV10": 0.75, "optB88-vdW": 0.7, "RPBE": 0.74, "range": "0.05 eV, 7% of their mean size (0.05 eV without RPBE)"}, "reaction_energy_eV": {"rev-vdW-DF2": 0.06, "r²SCAN+rVV10": 0.1, "optB88-vdW": 0.1, "RPBE": -0.22, "range": "0.32 eV, 267% of their mean size (0.04 eV without RPBE)", "signs": "differ, but only by RPBE's"}, "rates": {"about": "By transition-state theory, at kT/h over the highest in free energy of the top and the two sides, with no tunnelling, diffusion or count of equivalent paths. Where two fragments meet, a constant is per site, and is to be multiplied by both coverages. The adsorbate's atoms vibrate harmonically on a rigid slab, with imaginary modes and those under 50 cm⁻¹ raised to that, which understates the entropy of what is loosely bound.", "°C": [200, 300, 400], "forward": {"rev-vdW-DF2_zero_point_change_to_the_top_eV": -0.01, "rev-vdW-DF2_prefactor_over_the_top_at_300_°C_per_s": "1.7e+12", "log10_rate_constant_per_s": {"rev-vdW-DF2": [4.9, 6.2, 7.1], "r²SCAN+rVV10": [4.3, 5.7, 6.7], "optB88-vdW": [4.8, 6.1, 7.0], "RPBE": [4.5, 5.8, 6.8], "range": [0.6, 0.5, 0.4], "range_without_RPBE": [0.6, 0.5, 0.4]}}, "backward": {"rev-vdW-DF2_zero_point_change_to_the_top_eV": 0.02, "rev-vdW-DF2_prefactor_over_the_top_at_300_°C_per_s": "3.3e+11", "log10_rate_constant_per_s": {"rev-vdW-DF2": [4.5, 5.7, 6.5], "r²SCAN+rVV10": [4.4, 5.6, 6.4], "optB88-vdW": [4.9, 6.0, 6.8], "RPBE": [1.2, 3.0, 4.2], "range": [3.7, 3.0, 2.6], "range_without_RPBE": [0.5, 0.4, 0.4]}}}, "in_rev-vdW-DF2": {"apart": {"Zr(cyclo[CCHCHCHCH])(N(CH3)2)3*": "Zr to 3 Al and 1 Zr; N to 1 Al (×2); C to 1 Al (×2)", "Zr(N(CH3)2)3*": "Zr to 4 Al and 1 Zr; N to 1 Al (×2)", "cyclo[CCHCHCHCH]*": "C to 2 Al; C to 1 Al"}, "along_the_path": {"before": {"eV_against_the_top_on_the_structures_mesh": -0.41, "parting_Zr1–C29_Å": 2.37, "bonded": "Zr to 4 Al and 1 Zr; N to 1 Al (×2); C to 1 Al (×2)"}, "top": {"eV_against_the_top_on_the_structures_mesh": 0.0, "parting_Zr1–C29_Å": 3.38, "bonded": "Zr to 4 Al and 1 Zr; N to 1 Al (×2); C to 1 Al (×2)"}, "after": {"eV_against_the_top_on_the_structures_mesh": -0.29, "parting_Zr1–C29_Å": 4.52, "bonded": "Zr to 3 Al and 1 Zr; N to 1 Al (×2); C to 2 Al; C to 1 Al"}}, "at_the_top": {"bonds_to_the_slab_Å": {"Zr1–Al(s)": [3.06, 3.1, 3.12, 3.16], "Zr1–Zr(s)": [3.18], "N15–Al(s)": [1.99], "N24–Al(s)": [2.0], "C29–Al(s)": [2.01], "C30–Al(s)": [2.13]}, "own_bonds_Å": {"Zr1–N6": 2.04, "C2–N6": 1.44, "Zr1–C7": 2.65, "N6–C7": 1.46, "Zr1–H10": 2.35, "Zr1–N15": 2.38, "C11–N15": 1.48, "N15–C16": 1.48, "Zr1–N24": 2.35, "C20–N24": 1.47, "N24–C25": 1.48, "C29–C30": 1.48, "C30–C32": 1.43, "C32–C34": 1.4, "C29–C36": 1.43, "C34–C36": 1.41}, "bader_charge_e": -1.83, "bader_charges_e": {"Zr1": 1.7, "C2": 0.35, "N6": -1.12, "C7": 0.3, "C11": 0.3, "N15": -1.36, "C16": 0.3, "C20": 0.3, "N24": -1.36, "C25": 0.3, "C29": -0.84, "C30": -0.47, "C32": -0.08, "C34": -0.06, "C36": -0.07}, "work_function_eV": {"clean": 4.21, "with_it": 3.66}, "d_band_centre_of_the_bonded_atoms_when_clean_eV": 1.24, "largest_move_of_a_slab_atom_Å": 0.23, "wavenumbers_cm-1": "68i 47 63 69 83 91 102 114 123 129 142 146 152 171 181 192 195 219 228 233 237 243 248 263 266 277 291 315 322 334 354 410 414 475 477 502 588 608 707 738 816 828 830 881 882 892 901 989 1016 1018 1028 1041 1044 1055 1067 1070 1093 1094 1102 1110 1123 1124 1144 1150 1194 1197 1220 1258 1310 1366 1377 1379 1389 1396 1403 1408 1412 1413 1416 1417 1429 1429 1434 1437 1440 1441 1450 1454 1479 2750 2830 2859 2868 2877 2883 2886 2894 2910 2913 2918 2921 2939 2970 2998 3002 3045 3082 3101 3114 3117 3125", "structure_Å": "Zr1 0.00 0.00 1.67; C2 1.04 -2.84 3.17; H3 0.31 -3.47 3.72; H4 1.26 -3.33 2.21; H5 1.97 -2.81 3.77; N6 0.52 -1.51 2.93; C7 0.21 -0.82 4.18; H8 -0.56 -1.35 4.78; H9 1.10 -0.67 4.81; H10 -0.20 0.21 4.00; C11 3.09 -0.15 2.56; H12 4.14 0.21 2.50; H13 3.00 -1.07 1.97; H14 2.91 -0.40 3.62; N15 2.17 0.89 2.09; C16 2.38 2.07 2.95; H17 1.75 2.90 2.64; H18 2.15 1.84 4.00; H19 3.44 2.40 2.90; C20 -3.20 0.17 2.51; H21 -2.94 0.39 3.57; H22 -4.22 -0.27 2.50; H23 -3.25 1.12 1.97; N24 -2.22 -0.72 1.89; C25 -2.40 -2.06 2.50; H26 -2.22 -2.03 3.58; H27 -1.72 -2.80 2.04; H28 -3.44 -2.41 2.34; C29 -0.81 3.28 1.80; C30 -2.23 3.56 2.08; H31 -3.03 2.83 2.09; C32 -2.31 4.75 2.88; H33 -3.23 5.18 3.28; C34 -1.02 5.24 3.06; H35 -0.74 6.16 3.57; C36 -0.12 4.37 2.41; H37 0.94 4.59 2.28; Zr(s) 0.06 0.25 -1.50; Al(s) -0.02 2.71 0.04; Al(s) 2.33 1.28 0.15; Al(s) 0.12 -2.40 -0.31; Al(s) -2.39 -0.87 -0.10; Al(s) -2.62 4.31 0.13"}}, "notes": ["Whatever has over nine atoms other than H is in a wider cell than the rest. Each energy is taken against its own cell's clean slab."], "run_times": ["a search for a fragment's poses with the learned potential PET-MAD (177 atoms): 2,584 s on 16 vCPUs (AMD EPYC).", "a search for a step's saddles with the learned potential PET-MAD (177 atoms): 3,997 s on 16 vCPUs (Intel Xeon).", "rev-vdW-DF2 search for a saddle and its ends in our DFT code, with the learned potential PET-MAD choosing the steps, 2 runs (177 atoms): 1,285 to 3,172 s each on 16 vCPUs (AMD EPYC, Intel Xeon).", "rev-vdW-DF2 relaxation of a slab in our DFT code (140 atoms): 65 s on 16 vCPUs (AMD EPYC).", "rev-vdW-DF2 single point on a slab in our DFT code, with a search for lower electronic states, 3 runs (140 to 177 atoms): 54 to 562 s each on 16 vCPUs (AMD EPYC, Intel Xeon).", "r²SCAN+rVV10 single point on a slab in our DFT code, with a search for lower electronic states, 2 runs (140 to 177 atoms): 207 to 318 s each on 16 vCPUs (AMD EPYC, Intel Xeon).", "optB88-vdW single point on a slab in our DFT code, with a search for lower electronic states, 2 runs (140 to 177 atoms): 81 to 87 s each on 16 vCPUs (AMD EPYC, Intel Xeon).", "RPBE single point on a slab in our DFT code, with a search for lower electronic states, 2 runs (140 to 177 atoms): 33 to 71 s each on 16 vCPUs (AMD EPYC, Intel Xeon).", "searches for saddles and their ends with a learned potential, and not DFT (177 atoms): 38 s on one shared H100.", "rev-vdW-DF2 force constants of an adsorbate by finite differences in our DFT code, 7 runs (177 atoms): 992 to 2,261 s each on 16 vCPUs (AMD EPYC, Intel Xeon)."]}